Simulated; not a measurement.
{"formula": "BaCa4Se5", "space_group": "C2/m", "property": "Seebeck coefficient against doping and temperature", "of": {"carriers": "holes"}, "method": {"name": "Boltzmann equation at a constant relaxation time, on r²SCAN's bands with spin–orbit coupling and without rVV10", "program": "The DFT code and BoltzTraP2 26.3.1", "known_error": "In our only tests with gaps over 1 eV in r²SCAN, on three oxides and TiCoSb, whose gaps reach 2.2 eV, it fell short of all 14 measured coefficients, typically by a third. Our checks add no k-points between the lines that a note describes, so a value can occasionally be off by several times what they show, above all where many bands cross near an edge, as in a supercell."}, "notes": ["Each mass is that of one parabolic band with as many holes and the same conductivity or Seebeck coefficient.", "The values without an axis are for grains of all orientations side by side. In so low a symmetry the axes are the conductivity's principal ones, which are found anew at each doping and temperature.", "While one sign of carrier conducts, the coefficient depends on how the relaxation time changes with energy, and not on its length. The second set of values has scattering in proportion to the density of states, which in doped crystals missed measurements by more, nearly always falling short, and sometimes had the wrong sign.", "The highest power factor is sought among the dopings of 10¹⁷ to 10²¹ per cm³ that give the coefficient the carriers' own sign, and leave the Fermi level within 0.5 eV of the gap.", "Doping only moves the Fermi level in the static crystal's bands, which is crude at 10²¹ per cm³. Phonon drag and polarons are left out, and whether the crystal can be so doped or so heated isn't calculated.", "The remaining notes are on the crystal's structure and ground state.", "The gap in r²SCAN+rVV10 is typically 20 to 30% too narrow, by our tests."], "structure": {"cell": {"a": 14.204, "b": 4.271, "c": 10.528, "beta": 119.5}, "sites": [["Ba", "2a", 0, 0, 0], ["Ca", "4i", 0.2003, 0, 0.7922], ["Ca", "4i", 0.4026, 0, 0.5984], ["Se", "2c", 0, 0, 0.5], ["Se", "4i", 0.2058, 0, 0.3143], ["Se", "4i", 0.3904, 0, 0.1106]], "relaxed_in": "r²SCAN+rVV10", "starting_structure": "a calculated one from the Alexandria database"}, "values": {"net_doping_per_cm3": [1e+18, 1e+19, 1e+20, 1e+21], "seebeck_coefficient_microvolt_per_K": {"300 K": [496, 301, 127, 36], "600 K": [591, 394, 206, 71], "900 K": [650, 452, 260, 104]}, "seebeck_coefficient_with_scattering_by_density_of_states_microvolt_per_K": {"300 K": [433, 242, 84, 6], "600 K": [529, 332, 148, 17], "900 K": [582, 384, 193, 35]}, "seebeck_coefficient_by_axis_microvolt_per_K": {"best conducting": {"300 K": [492, 298, 126, 36], "600 K": [590, 392, 205, 70], "900 K": [649, 451, 258, 111]}, "second": {"300 K": [497, 301, 127, 37], "600 K": [591, 394, 205, 75], "900 K": [654, 456, 263, 102]}, "third": {"300 K": [500, 304, 128, 35], "600 K": [593, 395, 207, 68], "900 K": [648, 451, 258, 98]}}, "conductivity_over_relaxation_time_1e18_per_ohm_m_s": {"300 K": [0.039, 0.39, 3.7, 27], "600 K": [0.035, 0.35, 3.4, 25], "900 K": [0.031, 0.31, 3.0, 23]}, "conductivity_over_relaxation_time_by_axis_1e18_per_ohm_m_s": {"best conducting": {"300 K": [0.041, 0.41, 3.8, 27], "600 K": [0.036, 0.36, 3.5, 26], "900 K": [0.032, 0.32, 3.1, 24]}, "second": {"300 K": [0.039, 0.39, 3.7, 27], "600 K": [0.035, 0.35, 3.4, 25], "900 K": [0.031, 0.31, 3.0, 24]}, "third": {"300 K": [0.038, 0.38, 3.7, 26], "600 K": [0.035, 0.35, 3.3, 25], "900 K": [0.031, 0.31, 3.0, 23]}}, "fermi_level_below_the_valence_band_top_eV": {"300 K": [-0.08, -0.02, 0.07, 0.29], "600 K": [-0.22, -0.1, 0.04, 0.28], "900 K": [-0.39, -0.21, -0.02, 0.25]}, "conductivity_mass_in_electron_masses": {"300 K": [0.72, 0.72, 0.76, 1.1], "600 K": [0.8, 0.8, 0.83, 1.1], "900 K": [0.9, 0.91, 0.94, 1.2]}, "seebeck_mass_in_electron_masses": {"300 K": [1.0, 1.0, 1.0, 1.2], "600 K": [1.1, 1.1, 1.1, 1.2], "900 K": [1.1, 1.1, 1.1, 1.3]}, "highest_power_factor_over_relaxation_time_1e10_W_per_m_K2_s": {"300 K": 6.1, "600 K": 16, "900 K": 27}, "doping_at_that_power_factor_per_cm3": {"300 K": 9e+19, "600 K": 3e+20, "900 K": 5e+20}, "seebeck_coefficient_at_that_power_factor_microvolt_per_K": {"300 K": 135, "600 K": 138, "900 K": 148}, "gap_of_these_bands_eV": 2.26}, "ground_state": {"method": "r²SCAN+rVV10", "program": "dft", "energy_above_hull_meV_per_atom": 38, "magnetic_order": "none"}, "notes_on_the_results": {"notes": ["The bands have a gap of 2.26 eV, against a gap of 2.39 eV without spin–orbit coupling.", "Within 0.3 eV of their top, the valence bands have maxima at Γ (one valley, shared by 2 bands).", "The sums count the calculated bands' states within 1.2 eV of the band edges, with BoltzTraP2's limit on the Fermi function's argument (fd._FD_XMAX) set to 60. For the second set, our script finds the mean squared velocity at each energy in bins of 0.005 meV, on up to eight randomly shifted k-meshes.", "BoltzTraP2 interpolated the bands from 1,194 k-points that symmetry leaves distinct, and misses further points near the edges by about 1 meV. The crystal's lattice planes lie up to 9.2 Å apart, so each k-point near a band edge was put on a line of 12 across the zone, at right angles to those planes. As a check, the sums were repeated with lines of half as many, and with a Fourier series that is smoother from one line to the next, each time with other random shifts. That changes the given tables of Seebeck coefficients and conductivities by 4% or less, with a coefficient's size taken as at least 86 μV/K and at most 500."]}, "run_times": {"this_property": ["r²SCAN single point, 2 runs (10 atoms): 10 s (36 k-points) and 22 s (144 k-points) on 4 vCPUs (AMD EPYC).", "r²SCAN single point with band energies (10 atoms, 36 k-points, bands at 86 k-points): 16 s on 16 vCPUs (AMD EPYC).", "r²SCAN single point with band energies (10 atoms, 36 k-points, bands at 55 k-points): 27 s on 4 vCPUs (AMD EPYC).", "r²SCAN+SOC single point with band energies, 3 runs (10 atoms, 36 k-points): from 13 s (bands at 43 k-points) to 44 s (bands at 232 k-points) on 16 vCPUs (AMD EPYC), summing to 96 s.", "r²SCAN+SOC single point with band energies, 4 runs (10 atoms, 36 k-points, bands at 195 k-points): 82 s to 2.2 min each on 16 vCPUs (Intel Xeon), summing to 7.6 min.", "BoltzTraP2, band interpolation and Boltzmann transport, 3 runs (10 atoms, 11 bands): from 13 s (949 irreducible k-points) to 14 s (1,194 irreducible k-points) on 4 vCPUs (AMD EPYC), summing to 40 s.", "BoltzTraP2, band interpolation and search for valleys (10 atoms, 11 bands, 420 irreducible k-points): 4 s on 4 vCPUs (AMD EPYC).", "Together these used 2.6 vCPU-hours."]}}